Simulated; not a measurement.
{"formula": "CaIrIn4", "space_group": "Pmma", "property": "surface energy and work function", "of": {"face": "(0 0 1)", "termination": "Ca, with 2 In at 0.65 Å beneath it as cut"}, "method": {"name": "r²SCAN on a slab", "program": "dft", "known_error": "In our r²SCAN tests, work functions were 0.2 eV too low on average and up to 0.7 (37 faces of 16 crystals), and five elements' mean surface energies within 21% of measurement; compounds' are untested."}, "notes": ["The surface stress is rough: in our test on one face of a metal, it went from 0.8 to 1.9 N/m with the mesh and the thickness.", "The cut breaks 21.6 Ca–In (3.41 Å), 5.4 Ca–Ir (3.03 Å) and 5.4 In–In (3.00 Å) bonds per nm², for the two new faces together.", "The slab is bare and stoichiometric. A learned potential (PET-OMat) chose its cut and starting positions, from which r²SCAN relaxed it. A reconstruction may have been missed, and no other thickness was tried.", "The values leave out spin–orbit coupling."], "structure": {"cell": {"a": 8.7, "b": 4.267, "c": 7.494}, "sites": [["Ca", "2e", 0.25, 0, 0.4017], ["Ir", "2e", 0.25, 0, 0.8057], ["In", "2a", 0, 0, 0], ["In", "2f", 0.25, 0.5, 0.0668], ["In", "4j", 0.0652, 0.5, 0.6854]], "relaxed_in": "r²SCAN", "starting_structure": "a calculated one from the Materials Project", "slab": {"atoms": 24, "thickness_A": 15.0, "surface_cell": {"a": 4.27, "b": 8.7, "gamma": 90.0}}}, "values": {"surface_energy_J_per_m2": 0.93, "work_function_eV": 3.45, "tensile_surface_stress_averaged_over_directions_N_per_m": 1.4, "outer_atoms_move_out_from_slab_middle_A": {"Ca": -0.2}}, "ground_state": {"method": "r²SCAN", "program": "dft", "energy_above_hull_meV_per_atom": 0, "magnetic_order": "none"}, "run_times": {"this_property": ["The learned potential PET-OMat, first guess at the structure, which DFT may not use (12 atoms): 11 s on 4 vCPUs (AMD EPYC).", "The learned potential PET-OMat, screening and relaxations of candidate slabs, 3 runs (at most 112 atoms): from 57 s (1 face) to 6.0 min (13 faces) on 16 vCPUs (AMD EPYC), summing to 8.0 min.", "r²SCAN relaxation in a fixed cell, 4 runs (cell with vacuum): from 25 s (24 atoms, 45 k-points, 4 steps) to 84 s (48 atoms, 27 k-points, 7 steps) on 16 vCPUs (AMD EPYC), summing to 4.1 min.", "r²SCAN single point, 8 runs: from 16 s (12 atoms, 819 k-points) to 2.0 min (48 atoms, 35 k-points, cell with vacuum) on 16 vCPUs (AMD EPYC), summing to 7.3 min.", "Together these used 5.2 vCPU-hours.", "These runs were for 4 cuts of its faces together."]}}